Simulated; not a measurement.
{"material": "Au(111) on O-ended PdCoO₂(0001) (delafossite structure)", "family": "metal films on metallic oxides", "design": {"metal": "Au(111)", "substrate": "PdCoO2(0001):O"}, "interface": "Au(111) on O-ended PdCoO₂(0001) (delafossite structure)", "metal_structure": "fcc", "model": "A clean film on a clean face, at 0 K. It is strained to a common cell with at least six of its atoms to a layer, and never to a smaller one or a multiple of that, even where the two lattices match, so it usually meets the face at many different sites. The work of adhesion is the work to part them, or twice the metal's surface energy if that is less. The contact angle follows from it by the Young–Dupré equation.", "method": "r²SCAN+rVV10 with PAW at 450 eV, in the DFT code. The learned potential PET-MAD searched for the face's reconstruction and the film's placing, and DFT relaxed the lowest that it found, with the ceramic's lower half held and the film's outer layers rigid. There is no dipole correction. Each material's crystal and surface energy, and an insulator's band edges, were calculated once beforehand, and aren't among this design's timed runs.", "check_against_measurements": {"summary": "No measurement of wetting was found for these crystals, so the values are unchecked. On insulating oxides and halides, the same method's changes were 0.73 J/m² off, against 0.84 for predicting none.", "properties": {}}, "warnings": ["This face's ending names its highest atoms, or an ionic crystal's highest cation, which needn't make up its whole outer plane."], "caution": "Some of these results are doubtful; see the notes after them.", "work_of_adhesion_J_per_m2": 1.74, "work_to_part_J_per_m2": 1.74, "work_to_part_before_sides_relax_J_per_m2": 1.89, "work_to_part_by_PET_MAD_J_per_m2": 0.62, "given_back_as_sides_relax_J_per_m2": {"film": 0.03, "ceramic": 0.13}, "contact_angle_degrees": 65, "metal_surface_energy_J_per_m2": 1.22, "ceramic_surface_energy_mean_of_both_faces_J_per_m2": 2.5, "first_layer_above_highest_ceramic_atom_angstrom": 2.28, "first_layer_to_nearest_ceramic_atom": {"Au–Pd": {"least_angstrom": 6.25, "mean_angstrom": 6.27, "film_atoms": 7, "film_atoms_near_the_least": 7, "near_means_within_angstrom": 0.35}, "Au–O": {"least_angstrom": 2.31, "mean_angstrom": 2.51, "film_atoms": 7, "film_atoms_near_the_least": 6, "near_means_within_angstrom": 0.35}, "Au–Co": {"least_angstrom": 3.31, "mean_angstrom": 3.42, "film_atoms": 7, "film_atoms_near_the_least": 6, "near_means_within_angstrom": 0.35}}, "in_the_top_angstrom_of_a_cell_of_the_bare_face": "1 O and 1 Co", "area_angstrom2": 48.0, "film_principal_strains": [-0.0295, -0.0295], "angle_as_laid_between_film_shortest_in_plane_bond_and_face_shortest_repeat_degrees": 21.8, "k_mesh": [4, 4, 1], "crystals": ["PdCoO₂ is indexed in R-3m, with a = 2.814 Å, c = 17.721 Å, as DFT relaxed it. It started from the Materials Project's entry mp-18919, which PET-MAD relaxed first."], "structure_relaxed_by_PET_MAD": {"cell_angstrom": [[-7.034, 2.437, 0.0], [1.407, -7.31, 0.0], [0.0, 0.0, 30.578]], "elements": ["Pd", "Pd", "Pd", "Pd", "Pd", "Pd", "Pd", "O", "O", "O", "O", "O", "O", "O", "Co", "Co", "Co", "Co", "Co", "Co", "Co", "O", "O", "O", "O", "O", "O", "O", "Pd", "Pd", "Pd", "Pd", "Pd", "Pd", "Pd", "O", "O", "O", "O", "O", "O", "O", "Co", "Co", "Co", "Co", "Co", "Co", "Co", "O", "O", "O", "O", "O", "O", "O", "Au", "Au", "Au", "Au", "Au", "Au", "Au", "Au", "Au", "Au", "Au", "Au", "Au", "Au", "Au", "Au", "Au", "Au", "Au", "Au", "Au", "Au", "Au", "Au", "Au", "Au", "Au", "Au"], "positions_angstrom": [[-1.404, -4.057, 5.5], [-2.811, -1.62, 5.5], [-4.218, 0.816, 5.5], [-5.625, -1.62, 5.5], [0.003, -1.62, 5.5], [0.003, -6.494, 5.5], [-4.218, -4.057, 5.5], [-1.406, -4.061, 7.548], [-2.813, -1.624, 7.548], [-4.22, 0.813, 7.548], [-5.627, -1.624, 7.548], [0.0, -1.624, 7.548], [0.0, -6.498, 7.548], [-4.22, -4.061, 7.548], [-2.813, -4.873, 8.507], [-4.22, -2.436, 8.507], [-5.627, 0.0, 8.507], [0.0, -4.873, 8.507], [-1.406, -2.436, 8.507], [-2.813, 0.0, 8.507], [-5.627, -4.873, 8.507], [-2.814, -3.249, 9.472], [-4.221, -0.812, 9.472], [-5.627, 1.624, 9.472], [-0.0, -3.249, 9.472], [-1.407, -0.812, 9.472], [-1.407, -5.686, 9.472], [-5.627, -3.249, 9.472], [-2.82, -3.251, 11.474], [-4.225, -0.812, 11.473], [-5.628, 1.624, 11.473], [-0.003, -3.252, 11.47], [-1.412, -0.817, 11.473], [-1.406, -5.688, 11.473], [-5.629, -3.255, 11.474], [-2.826, -3.249, 13.455], [-4.228, -0.811, 13.454], [-5.626, 1.625, 13.454], [-0.005, -3.252, 13.449], [-1.415, -0.819, 13.455], [-1.406, -5.689, 13.455], [-5.632, -3.261, 13.455], [-1.412, -4.059, 14.423], [-2.822, -1.624, 14.428], [-4.223, 0.808, 14.428], [-5.638, -1.63, 14.422], [-0.002, -1.631, 14.421], [-0.008, -6.504, 14.43], [-4.226, -4.065, 14.429], [-2.808, -4.854, 15.376], [-4.251, -2.446, 15.376], [-5.627, -0.011, 15.361], [-0.013, -4.877, 15.362], [-1.411, -2.43, 15.363], [-2.82, -0.004, 15.364], [-5.614, -4.898, 15.376], [-7.794, -6.428, 17.746], [-7.422, -3.607, 17.758], [-3.01, -7.123, 17.754], [-7.012, -0.846, 17.792], [-9.639, -1.928, 17.683], [-5.238, -5.341, 17.687], [-4.768, -2.569, 17.684], [-6.2, -6.637, 20.216], [-5.798, -3.854, 20.178], [-8.417, -4.908, 20.193], [-5.397, -1.088, 20.218], [-8.029, -2.12, 20.217], [-3.604, -5.6, 20.178], [-10.223, -0.39, 20.175], [-4.595, -6.882, 22.711], [-4.193, -4.098, 22.711], [-6.806, -5.142, 22.711], [-3.791, -1.313, 22.711], [-6.404, -2.357, 22.711], [-9.016, -3.401, 22.711], [-8.614, -0.616, 22.711], [-7.811, -6.418, 25.078], [-7.409, -3.633, 25.078], [-2.987, -7.114, 25.078], [-7.007, -0.849, 25.078], [-9.619, -1.893, 25.078], [-5.198, -5.374, 25.078], [-4.796, -2.589, 25.078]]}, "structure_relaxed_by_DFT": {"cell_angstrom": [[-7.034, 2.437, 0.0], [1.407, -7.31, 0.0], [0.0, 0.0, 30.578]], "elements": ["Pd", "Pd", "Pd", "Pd", "Pd", "Pd", "Pd", "O", "O", "O", "O", "O", "O", "O", "Co", "Co", "Co", "Co", "Co", "Co", "Co", "O", "O", "O", "O", "O", "O", "O", "Pd", "Pd", "Pd", "Pd", "Pd", "Pd", "Pd", "O", "O", "O", "O", "O", "O", "O", "Co", "Co", "Co", "Co", "Co", "Co", "Co", "O", "O", "O", "O", "O", "O", "O", "Au", "Au", "Au", "Au", "Au", "Au", "Au", "Au", "Au", "Au", "Au", "Au", "Au", "Au", "Au", "Au", "Au", "Au", "Au", "Au", "Au", "Au", "Au", "Au", "Au", "Au", "Au", "Au"], "positions_angstrom": [[-1.404, -4.057, 5.5], [-2.811, -1.62, 5.5], [-4.218, 0.816, 5.5], [-5.625, -1.62, 5.5], [0.003, -1.62, 5.5], [0.003, -6.494, 5.5], [-4.218, -4.057, 5.5], [-1.406, -4.061, 7.548], [-2.813, -1.624, 7.548], [-4.22, 0.813, 7.548], [-5.627, -1.624, 7.548], [0.0, -1.624, 7.548], [0.0, -6.498, 7.548], [-4.22, -4.061, 7.548], [-2.813, -4.873, 8.507], [-4.22, -2.436, 8.507], [-5.627, 0.0, 8.507], [0.0, -4.873, 8.507], [-1.406, -2.436, 8.507], [-2.813, 0.0, 8.507], [-5.627, -4.873, 8.507], [-2.814, -3.249, 9.472], [-4.221, -0.812, 9.472], [-5.627, 1.624, 9.472], [0.0, -3.249, 9.472], [-1.407, -0.812, 9.472], [-1.407, -5.686, 9.472], [-5.627, -3.249, 9.472], [-2.815, -3.245, 11.474], [-4.22, -0.807, 11.474], [-5.623, 1.628, 11.474], [0.002, -3.247, 11.473], [-1.407, -0.812, 11.474], [-1.402, -5.683, 11.474], [-5.626, -3.25, 11.474], [-2.816, -3.239, 13.459], [-4.22, -0.804, 13.46], [-5.617, 1.631, 13.459], [0.003, -3.244, 13.457], [-1.406, -0.812, 13.461], [-1.398, -5.68, 13.461], [-5.625, -3.253, 13.459], [-1.403, -4.051, 14.425], [-2.812, -1.615, 14.428], [-4.213, 0.815, 14.428], [-5.629, -1.622, 14.424], [0.008, -1.623, 14.424], [0.0, -6.495, 14.43], [-4.217, -4.057, 14.427], [-2.801, -4.843, 15.386], [-4.244, -2.44, 15.386], [-5.615, -0.004, 15.381], [-0.006, -4.868, 15.382], [-1.402, -2.419, 15.383], [-2.812, 0.006, 15.382], [-5.604, -4.89, 15.388], [-7.8, -6.436, 17.671], [-7.432, -3.616, 17.684], [-3.022, -7.132, 17.678], [-7.021, -0.856, 17.724], [-9.645, -1.935, 17.635], [-5.245, -5.349, 17.637], [-4.776, -2.576, 17.638], [-6.206, -6.645, 20.117], [-5.807, -3.86, 20.088], [-8.425, -4.918, 20.088], [-5.404, -1.099, 20.12], [-8.038, -2.13, 20.12], [-3.613, -5.613, 20.085], [-10.227, -0.401, 20.084], [-4.587, -6.874, 22.562], [-4.185, -4.089, 22.562], [-6.798, -5.133, 22.562], [-3.783, -1.304, 22.562], [-6.396, -2.349, 22.562], [-9.008, -3.393, 22.562], [-8.606, -0.608, 22.562], [-7.803, -6.41, 24.929], [-7.401, -3.625, 24.929], [-2.979, -7.106, 24.929], [-6.999, -0.84, 24.929], [-9.611, -1.884, 24.929], [-5.19, -5.366, 24.929], [-4.788, -2.581, 24.929]]}, "notes_on_the_results": {"known_limit": "The work to part is the strained film's, while the metal's surface energy is the unstrained one. The contact angle, the cap on the work of adhesion and any interface energy therefore mix the two, and may be biased where the strain changes the film's area by over 5%, as it does in this cell. The size of that bias wasn't calculated. There is no Hubbard U, and no spin unless the metal is a magnet, so the oxide's metal ions at the cut face may be poorly described. "}, "run_times": ["search of a film's placings with PET-MAD (84 atoms): 29 s on 16 vCPUs (AMD EPYC).", "r²SCAN+rVV10 relaxation of a slab, 5 runs (28 to 84 atoms): 82 to 311 s each on 16 vCPUs (AMD EPYC, Intel Xeon)."]}